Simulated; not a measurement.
{"formula": "CuCrO2", "space_group": "R-3m", "property": "the elastic constants, and the bulk, shear and Young's moduli", "method": {"name": "small strains, starting from the crystal as relaxed in LDA", "program": "our DFT code", "run_in": "LDA", "as_run": ["Our DFT code strained the relaxed crystal, in LDA."], "by_quantity": ["bulk modulus: LDA, Hill's mean"], "in_general": "The cell is strained slightly along each independent direction, its atoms are relaxed, and the elastic constants are read from the stresses, in the ground state's own method and magnetic order. The moduli are Hill's means for a dense polycrystal at 0 K. They say how a perfect crystal gives at first, and nothing of when it yields or breaks. Our DFT code, VASP or ABINIT gives the forces and stresses, and our own scripts fit the constants to them. Outside our DFT code they also relax the atoms, and they correct VASP's stress for its cutoff."}, "notes": ["Our DFT code strained the relaxed crystal, in LDA."], "caution": "Some of these results are doubtful; see the notes after them.", "structure": {"cell": {"a": 2.808, "c": 17.308}, "sites": [["Cu", "3a", 0, 0, 0], ["Cr", "3b", 0, 0, 0.5], ["O", "6c", 0, 0, 0.1049]], "relaxed_in": "LDA", "starting_structure": "a measured one from the Crystallography Open Database"}, "values": {"bulk_modulus_in_GPa": 160, "shear_modulus_in_GPa": 48, "Young's_modulus_in_GPa": 132}, "notes_on_the_results": {"notes": ["Elastic constants in GPa (atoms relaxed under strains of about 1%, x along a and y in the plane of a and b, averaged over magnetic domains): C₁₁ = 165, C₁₂ = 86.6, C₁₃ = 184, C₃₃ = 594, C₄₄ = 40.1, C₁₄ = −9.0.", "A polycrystal, by Hill's mean: bulk modulus 160 GPa, shear modulus 48.3 GPa, Young's modulus 132 GPa, Poisson's ratio 0.36. The crystal is so anisotropic that the mean is only a rough guide, since Reuss's and Voigt's bounds put the bulk modulus between 116 and 204 GPa."]}, "run_times": {"this_calculation": ["Our DFT code, LDA relaxation in a fixed cell for the elastic constants, 9 runs (16 atoms, 120 k-points, spin-polarised): from 14 s (1 step) to 1.8 min (5 steps) on 16 vCPUs, summing to 6.7 min."]}}